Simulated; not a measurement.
{"formula": "PrGeBO5", "space_group": "P3_1", "property": "electronic permittivity and Born charges", "method": {"name": "HSE06 perturbation theory, with the ions held, on the structure from r²SCAN", "program": "our DFT code", "known_error": "In our tests of HSE06 on 19 crystals without moments, the electronic permittivity was typically 2% from the measured one, and at worst 35% too low, but no tested crystal had 4f in the core."}, "notes": ["The indices and the reflectance, at normal incidence, hold well below the gap and above the vibrations, and the polarisability is by Clausius and Mossotti's relation. A single permittivity is a mean over directions, and the single index and the reflectance follow from the mean electronic permittivity. The principal indices are listed lowest first, and the birefringence is their spread.", "Tensors have x along a and y in the plane of a and b, and a Born tensor is that of the atom at its site's listed position, with a row for each direction of the field. An element's sites are numbered in the structure's order.", "The structure's stability wasn't tested in HSE06.", "The remaining notes are on the crystal's structure and ground state.", "Pr is calculated as trivalent, with its 4f electrons held in the core, so their moment and levels are left out. Its PAW file is pslibrary's, regenerated with an added f projector that was set by agreement with VASP.", "Pr's filled 4f level can really lie above the anions' bands, and narrow the gap greatly.", "The gap in r²SCAN is usually too narrow, unless a real 4f level lies inside it."], "structure": {"cell": {"a": 6.983, "c": 6.802}, "sites": [["Pr", "3a", 0.0021, 0.4156, 0], ["Ge", "3a", 0.4226, 0.0066, 0.1673], ["B", "3a", 0.0163, 0.8996, 0.9697], ["O", "3a", 0.02, 0.0646, 0.1019], ["O", "3a", 0.138, 0.6126, 0.6762], ["O", "3a", 0.1564, 0.3508, 0.3439], ["O", "3a", 0.3259, 0.1411, 0.3278], ["O", "3a", 0.5474, 0.3892, 0.6535]], "relaxed_in": "r²SCAN", "starting_structure": "a calculated one from the Materials Project"}, "values": {"electronic_permittivity": 3.28, "refractive_index": 1.81, "principal_refractive_indices": [1.793, 1.793, 1.844], "birefringence": 0.05, "reflectance_below_the_gap": 0.083, "electronic_polarisability_Å3_per_formula_unit": 9.86, "electronic_permittivity_tensor": [[3.22, 0, 0], [0, 3.22, 0], [0, 0, 3.4]], "born_charges_e": [{"site": "Pr", "mean": 4.04, "tensor": [[4.25, 0.24, -0.02], [0.28, 3.85, -0.16], [-0.2, -0.28, 4.03]]}, {"site": "Ge", "mean": 3.28, "tensor": [[3.26, 0.06, 0.03], [0.01, 2.98, -0.1], [0.08, -0.09, 3.59]]}, {"site": "B", "mean": 2.54, "tensor": [[2.49, 0.09, 0.02], [0.1, 2.68, 0.17], [0.11, 0.21, 2.46]]}, {"site": "O1", "mean": -1.87, "tensor": [[-1.43, 0.32, -0.02], [0.38, -1.92, -0.55], [-0.02, -0.6, -2.27]]}, {"site": "O2", "mean": -2.01, "tensor": [[-1.31, -0.31, -0.06], [-0.39, -2.53, -0.19], [-0.07, -0.12, -2.17]]}, {"site": "O3", "mean": -1.98, "tensor": [[-2.13, 0.36, 0.38], [0.25, -2.09, -0.16], [0.32, -0.27, -1.73]]}, {"site": "O4", "mean": -1.97, "tensor": [[-2.57, 0.18, 0.06], [0.29, -1.64, -0.18], [0.16, -0.13, -1.71]]}, {"site": "O5", "mean": -2.03, "tensor": [[-1.33, 0.32, 0.07], [0.36, -2.55, -0.17], [0.05, -0.07, -2.2]]}]}, "ground_state": {"method": "r²SCAN", "program": "our DFT code", "energy_above_hull_meV_per_atom": 0, "magnetic_order_without_4f_moments": "none"}, "run_times": {"this_property": ["Our DFT code, HSE06 single point (24 atoms, 12 k-points): 43 s on 16 vCPUs (AMD EPYC).", "Our DFT code, HSE06 DFPT permittivity and Born charges with their ground state (24 atoms, 12 k-points): 4.2 min on 16 vCPUs (AMD EPYC).", "Together these used 78 vCPU-minutes."]}}